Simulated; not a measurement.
{"formula": "Cu6Sn5", "space_group": "C2/c", "property": "relaxed structure and ground state", "method": {"name": "r²SCAN0", "program": "dft", "in_general": "The crystal is relaxed with density functional theory in a plane-wave PAW code, using r²SCAN0, a hybrid of r²SCAN with a quarter of exact exchange, with spin. DFT starts from a learned potential's guess (PET-MAD or PET-OMat) where that lies near the starting structure, and from the starting structure too where the guess goes far. A few collinear magnetic orders are tried wherever a moment survives, and the relaxation keeps the starting symmetry unless such an order lowers it. All this is at 0 K, for perfectly ordered crystals, without zero-point energy, spin–orbit coupling, a Hubbard U or long-range dispersion forces. Here r²SCAN relaxes each crystal first and searches its magnetic orders. r²SCAN0 then relaxes it again on a coarser k-mesh, and its energy is corrected to the usual mesh by the change that r²SCAN shows between the two. In HSE06, where we tested it, that leaves an error of about 2 meV per atom in an insulator, and up to 20 in a metal. Where both functionals give a crystal no moments and a gap of over 0.15 eV, and r²SCAN shows that the coarser mesh displaces its structure, that is corrected in the same way."}, "notes": ["r²SCAN0 began from r²SCAN's result, and ran on a coarser k-mesh. Its energy is corrected to the usual mesh by the change that r²SCAN shows between the two, which in a metal leaves it uncertain by 5 to 20 meV per atom."], "structure": {"cell": {"a": 10.986, "b": 7.231, "c": 9.816, "beta": 98.81}, "sites": [["Cu", "4a", 0, 0, 0], ["Cu", "4e", 0, 0.1612, 0.25], ["Cu", "8f", 0.1001, 0.4748, 0.2013], ["Cu", "8f", 0.1941, 0.0038, 0.8907], ["Sn", "4e", 0, 0.8011, 0.25], ["Sn", "8f", 0.1091, 0.3371, 0.4703], ["Sn", "8f", 0.2155, 0.1545, 0.1425]], "relaxed_in": "r²SCAN0", "starting_structure": "a measured one from the Crystallography Open Database", "before_relaxation": {"space_group": "C2/c", "cell": {"a": 11.036, "b": 7.288, "c": 9.841, "beta": 98.81}, "sites": [["Cu", "4a", 0, 0, 0], ["Cu", "4e", 0, 0.1667, 0.25], ["Cu", "8f", 0.1, 0.4862, 0.2], ["Cu", "8f", 0.1959, 0.0069, 0.8917], ["Sn", "4e", 0, 0.8057, 0.25], ["Sn", "8f", 0.1083, 0.3472, 0.4666], ["Sn", "8f", 0.2116, 0.1667, 0.1442]]}}, "values": {"volume_Å3_per_atom": 17.51, "density_g_per_cm3": 8.4, "formation_energy_eV_per_atom": 0.012, "band_gap_eV": 0.0, "magnetic_order": "none"}, "measured": ["Measured at an unlisted temperature: a = 11.036 Å, b = 7.288 Å, c = 9.841 Å and β = 98.81° (Larsson et al., Acta Crystallographica B, 1994; COD 2101211). The relaxed volume is 1.5% smaller. In the measured cell, the relaxed fractional coordinates put every atom within 0.11 Å of its measured place."], "notes_on_the_results": {"notes": ["Relaxed Cu₆Sn₅: space group C2/c, 22 atoms in the primitive cell, 17.51 Å³ per atom, 8.40 g/cm³", "Neighbours: Cu1 has 4 Cu (2 at 2.53 and 2 at 2.72 Å) and 6 Sn (2 at 2.75, 2 at 2.79 and 2 at 2.84 Å). Cu2 has 6 Cu (2 at 2.60, 2 at 2.64 and 2 at 2.72 Å) and 5 Sn (1 at 2.60, 2 at 2.63 and 2 at 2.74 Å). Cu3 and Cu4 have 3 Cu at 2.53 to 2.64 Å and 6 Sn at 2.66 to 2.82 Å. Sn1 has 7 Cu at 2.60 to 2.84 Å and 4 Sn (2 at 3.31 and 2 at 3.32 Å). Sn2 and Sn3 have 7 Cu at 2.63 to 2.82 Å and 3 Sn at 3.30 to 3.32 Å.", "Formation energy: 0.012 eV per atom, from fcc Cu (space group Fm-3m) and grey Sn (space group Fd-3m).", "Magnetism: no moments. No lower state with moments came from a search in r²SCAN.", "r²SCAN had relaxed the crystal to 17.66 Å³ per atom.", "Band gap (r²SCAN0): none, so it is a metal."]}, "run_times": {"this_calculation": ["The learned potential PET-MAD, first guess at the structure, which DFT may not use (22 atoms): 21 s on 4 vCPUs (Intel Xeon).", "r²SCAN single point, 6 runs (22 atoms): from 8 s (96 k-points, light settings) to 20 s (256 k-points) on 16 vCPUs, summing to 89 s.", "r²SCAN single point (22 atoms, 36 k-points): 24 s on 4 vCPUs (Intel Xeon).", "r²SCAN relaxation, 2 runs (22 atoms, 4 steps): 14 s (100 k-points) and 30 s (256 k-points) on 16 vCPUs (AMD EPYC).", "r²SCAN0 relaxation (22 atoms, 36 k-points, 5 steps): 9.3 min on 32 vCPUs (AMD EPYC).", "Together these used 5.6 vCPU-hours."]}}